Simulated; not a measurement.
{"formula": "Er3NiGaS7", "space_group": "P6_3", "property": "orbital make-up of the electronic states", "method": {"name": "r²SCAN, with Löwdin's projections of the states", "program": "our DFT code", "known_error": "In our tests on 61 crystals, our DFT code and VASP agreed within 0.05 eV on a centre and 1 point on a share nine times in ten, but another choice of orbitals often changes a share by 10 to 60% of itself, and typically moves a centre by 0.1 eV, or by 0.3 for an early metal's d and 0.7 for a metal's p."}, "notes": ["Our DFT code projects the states on free atoms' orbitals, made orthogonal by Löwdin's method, and our own script averages over energy, so counts and shares are approximate.", "A shell's centre is the mean energy of the middle 80% of its filled states, over all its element's atoms, and its marks are the means around their 10% and 90% points. Its count includes its share of the bonds, so a formally empty shell has one too.", "Energies are from the valence-band top, and states are counted down to −12 eV, or −17 for Er 5d, Ga 4s, Ga 4p and S 3p. A shell may have gaps between its marks, so its centre is a mean and needn't be a level. Weight in a distant band can pull a mark far out, and the centre too.", "The shares of the highest filled and the lowest empty state are means over any states that are degenerate with them. Those within 0.3 eV can differ, since a flatter band nearby can outweigh that state.", "The rest of the states lies in shells that aren't named, such as most elements' outer s, or in no orbital, as between the atoms. Most metals' empty p shells aren't projected on, so their neighbours' counts and shares take in part of that weight.", "The d shell of Er is wide enough to take in part of the neighbours' states, so its weight in the filled states can be too high.", "The remaining notes are on the crystal's structure and ground state.", "Er is calculated as trivalent, with its 4f electrons held in the core, so their moment and levels are left out. Its PAW file is pslibrary's, regenerated with an added f projector that was set by agreement with VASP.", "r²SCAN can choose the wrong magnetic order, or give one to a crystal that really has none."], "caution": "The crystal's structure or ground state is in some doubt; see the notes after the results.", "structure": {"cell": {"a": 9.484, "c": 6.123}, "sites": [["Er", "6c", 0.1559, 0.3766, 0], ["Ni", "2a", 0, 0, 0.3358], ["Ga", "2b", "1/3", "2/3", 0.4273], ["S", "2b", "1/3", "2/3", 0.7933], ["S", "6c", 0.087, 0.567, 0.2671], ["S", "6c", 0.1027, 0.2336, 0.5962]], "relaxed_in": "r²SCAN", "starting_structure": "a calculated one from the Materials Project"}, "values": {"filled_shells": {"Er 5d": {"electrons_per_atom": 1.8, "centre_eV": null, "lower_mark_eV": null, "upper_mark_eV": -1.2}, "Ni 3d": {"electrons_per_atom": 8.5, "centre_eV": -2.25, "lower_mark_eV": -4.3, "upper_mark_eV": -0.8}, "Ga 4s": {"electrons_per_atom": 0.9, "centre_eV": -7.95, "lower_mark_eV": -13.3, "upper_mark_eV": -4.1}, "Ga 4p": {"electrons_per_atom": 1.7, "centre_eV": null, "lower_mark_eV": null, "upper_mark_eV": -1.8}, "S 3p": {"electrons_per_atom": 4.7, "centre_eV": -2.55, "lower_mark_eV": -4.8, "upper_mark_eV": -0.8}}, "shares_within_0.3_eV_of_the_valence_band_top_percent": {"S 3p": 73, "Ni 3d": 19, "Er 5d": 4, "the rest": 3}, "shares_within_0.3_eV_of_the_conduction_band_bottom_percent": {"Ni 3d": 62, "S 3p": 24, "Er 5d": 8, "the rest": 5}, "shares_of_the_highest_filled_state_percent": {"S 3p": 78, "Ni 3d": 16, "Er 5d": 4, "the rest": 2}, "shares_of_the_lowest_empty_state_percent": {"Ni 3d": 63, "S 3p": 21, "Er 5d": 9, "the rest": 6}}, "ground_state": {"method": "r²SCAN", "program": "our DFT code", "energy_above_hull_meV_per_atom": 14, "magnetic_order_without_4f_moments": "antiferromagnetic"}, "notes_on_the_results": {"notes": ["Part of Er 5d lies far down, among the s bands, which pull its lower mark down to −12.2 eV, and can pull its centre too, which comes out at −4.03 eV, so neither is given as a value.", "Part of Ga 4p lies far down, among the s bands, which pull its lower mark down to −12.5 eV, and can pull its centre too, which comes out at −6.56 eV, so neither is given as a value.", "The remaining notes are on the crystal's structure and ground state.", "Without a U, the gap in r²SCAN of a compound with moments on an open d shell can be several times too narrow."]}, "run_times": {"this_property": ["Our DFT code, r²SCAN single point with density of states (24 atoms, 36 k-points, 441-point k-mesh for the density of states, spin-polarised): 2.5 min on 16 vCPUs (AMD EPYC)."]}}